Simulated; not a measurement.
{"formula": "Se2S", "space_group": "P1", "property": "effective masses", "method": {"name": "r²SCAN+rVV10 without spin–orbit coupling or phonons, as the bare bands' conductivity masses, averaged over each edge's carriers at 300 K", "program": "The DFT code and BoltzTraP2 26.3.1", "known_error": "In our tests against HSE06 with spin–orbit coupling, r²SCAN's mean masses were 8% off for the electrons of 12 semiconductors and 13% off for the holes of nine, which were mostly too light."}, "notes": ["A carrier's mass is the harmonic mean over directions.", "The distance to the next band is the least at one k-point, among the states within 0.1 eV of the edge.", "Coordinates of k are in the reciprocal axes of the conventional cell.", "The remaining notes are on the crystal's structure and ground state.", "The gap in r²SCAN+rVV10 is typically 20 to 30% too narrow, by our tests."], "caution": "The crystal's structure or ground state is in some doubt; see the notes after the results.", "values": {"electron_mass_mₑ": 0.43, "electron_masses_by_direction_mₑ": {"at 12° from a": 0.23, "at 11° from c": 0.46, "at 2° from the normal to the ac plane": 2.3}, "electron_density_of_states_mass_mₑ": 0.89, "effective_density_of_conduction_states_at_300_K_per_cm3": 2.1e+19, "conduction_bottom_at": "near k = (0.51, 0.28, 0.52)", "distance_to_the_next_conduction_band_eV": 0.23, "hole_mass_mₑ": 1.5, "hole_masses_by_direction_mₑ": {"at 10° from [11−1]": 1.4, "at 21° from [1−1−1]": 1.4, "at 19° from [101]": 1.9}, "hole_density_of_states_mass_mₑ": 3.4, "effective_density_of_valence_states_at_300_K_per_cm3": 1.6e+20, "valence_top_at": "near k = (0.17, 0.49, −0.19)", "distance_to_the_next_valence_band_eV": 0.05}, "structure": {"cell": {"a": 5.68, "b": 5.726, "c": 5.584, "alpha": 81.74, "beta": 88.68, "gamma": 78.94}, "sites": [["Se", "1a", 0, 0, 0], ["Se", "1a", 0.0288, 0.5848, 0.1151], ["Se", "1a", 0.4522, 1.001, 0.5598], ["Se", "1a", 0.631, 0.5391, 0.1909], ["S", "1a", 0.0604, 0.0471, 0.6067], ["S", "1a", 0.5773, 0.6106, 0.5678]], "relaxed_in": "r²SCAN+rVV10", "starting_structure": "a calculated one from the Alexandria database"}, "ground_state": {"method": "r²SCAN+rVV10", "program": "dft", "energy_above_hull_meV_per_atom": 59, "magnetic_order": "none"}, "notes_on_the_results": {"notes": ["The remaining notes are on the crystal's structure and ground state.", "The crystal's relaxation moved far from the starting structure.", "Another structure of this formula, one built by analogy with a form of TeSe₂, in space group C2, lies 24 meV per atom below the crystal."]}, "run_times": {"this_property": ["r²SCAN+rVV10 single point with band energies, 5 runs (6 atoms, 60 k-points): from 10 s (bands at 249 k-points) to 14 s (bands at 320 k-points) on 16 vCPUs (AMD EPYC), summing to 59 s.", "r²SCAN+rVV10 single point with band energies (6 atoms, 60 k-points, bands at 2 k-points): 13 s on 4 vCPUs (AMD EPYC).", "BoltzTraP2, band interpolation and Boltzmann transport (6 atoms, 5 bands, 656 irreducible k-points): 9 s on 4 vCPUs (Intel Xeon).", "Together these used 17 vCPU-minutes."]}}